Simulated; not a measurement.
{"formula": "TmAcWO6", "space_group": "P312", "property": "point defect", "of": {"defect": "Mg on Tm's site"}, "method": {"name": "HSE06 supercell at one k-point, with the atoms held where r²SCAN left them after a search in PBEsol, and corrected for its size", "program": "VASP 6.6.1, with our DFT code for the band gap and the permittivities, and pydefect 0.10.1 for the correction", "known_error": "Only two deep acceptors' levels were checked, which were 0.06 and 0.13 eV deeper than measured; it binds localised holes less deeply than our study in r²SCAN, by up to 2 eV in the widest gaps."}, "notes": ["Charges from +3 to −1 were calculated, in a supercell of 54 atoms whose images lie 9.5 Å apart. There, at one mean-value k-point, away from Γ, VASP relaxed 14 defect structures with PBEsol, and then, with r²SCAN, the best at each charge that the defect held. A relaxation stops, often at its first step in the second functional, once it is predicted to gain under 4 meV more in the first or 8 meV in the second, and that gain is counted. One that runs out of steps may have up to 50 meV left. The size correction (after Kumagai and Oba) uses a static permittivity of 22 to 23 by axis.", "This Mg has no valence electron left to give once the defect's charge is −1, so at +1 the further holes are on the host's atoms. Only the nearest neighbours are listed, so longer bonds may be left out.", "In such a compound of W, HSE06's gap may be too wide as well as too narrow, and the levels' depths err with it.", "The remaining notes are on the crystal's structure and ground state.", "Tm is calculated as trivalent, with its 4f electrons held in the core, so their moment and levels are left out. Its PAW file is pslibrary's, regenerated with an added f projector that was set by agreement with VASP.", "Tm's empty 4f level may really lie below the conduction band, and narrow the gap.", "The gap in r²SCAN is usually too narrow, unless a real 4f level lies inside it.", "With spin–orbit coupling a gap in r²SCAN is usually too narrow, so it needn't be nearer the real one than the gap without.", "The ground state's values with spin–orbit coupling are our DFT code's without it, plus the changes that VASP finds in r²SCAN, since our DFT code can't add it with our PAW files that hold 4f electrons in the core."], "caution": "Some of these results are doubtful; see the notes after them.", "values": {"host_band_gap_eV": 4.68, "stable_charges": null, "transition_levels": [{"charges": "+2/+1", "above_valence_band_eV": null, "below_conduction_band_eV": null}, {"charges": "+1/-1", "above_valence_band_eV": null, "below_conduction_band_eV": null}]}, "structure": {"cell": {"a": 5.498, "c": 5.224}, "sites": [["Tm", "1a", 0, 0, 0], ["Ac", "1d", "1/3", "2/3", 0.5], ["W", "1e", "2/3", "1/3", 0], ["O", "6l", 0.3692, 0.0546, 0.7906]], "relaxed_in": "r²SCAN", "starting_structure": "a calculated one from the Alexandria database"}, "ground_state": {"method": "r²SCAN", "program": "our DFT code", "energy_above_hull_meV_per_atom": 65, "magnetic_order_without_4f_moments": "none"}, "notes_on_the_results": {"notes": ["VASP then ran HSE06 on four of the defect's structures and on the perfect cell, with the atoms held. Those are the states that were stable in r²SCAN or might become so, and the hybrid hasn't tested any other charge. The valence-band top is the perfect cell's highest level, moved by r²SCAN's step from its k-point to the true top, and the gap of 4.7 eV is HSE06's by our DFT code. These values leave out spin–orbit coupling, which narrows the ground state's gap by 0.13 eV. The 4f electrons of Tm are held in the core, so any band edge, level or trapping that they would bring is left out.", "The study in r²SCAN has these doubts. The closed shell at a charge of +1 came out unstable beside a stable open one, from whose structure it wasn't started. So a lower form or spin of it may have been missed, and its energy and levels aren't settled. By this method a hole also traps itself in the perfect crystal, by 0.78 eV, so no more than the rest of its depth binds it to the defect. The hybrid ran only on its structures, so a level beside a charge of +1 isn't settled here either.", "As the Fermi level rises through the gap, the defect's charge seems to go from +2 to +1, then −1. (+2/+1) isn't settled, and came out 0.84 eV above the valence-band top and 3.84 eV below the conduction-band bottom. (+1/−1) isn't settled, and came out 1.03 eV above the valence-band top and 3.65 eV below the conduction-band bottom. It takes more than one electron at once, but there the charge 0 lies 0.06 eV higher, so near that a negative U isn't shown.", "Counting from the valence-band top, the study from r²SCAN's energies, in the same gap, has (+2/0) unsettled at 0.65 eV; (0/−1) at 1.24 eV. That study's energy at a charge of 0 isn't plain r²SCAN's, whose self-interaction tends to spread a carrier. The trapped hole's energy is taken from its orbital, as calculated in the same structure without that carrier. Not all of that study's levels are settled.", "At a charge of −1, it has 6 O at 2.12 Å, where Tm had 6 O at 2.19 Å. At a charge of +1, it has 6 O at 2.00 to 2.06 Å, where Tm had 6 O at 2.19 Å, and lies 0.4 Å off the site, and two O have formed a bond of 1.54 Å. At a charge of +2, with one unpaired electron and 93% of the atoms' spin on two O, it has 6 O at 1.96 to 2.14 Å, where Tm had 6 O at 2.19 Å, and lies 0.5 Å off the site, and 2 O atoms have moved 0.6 to 0.8 Å towards the defect's site, and two O have formed a bond of 1.37 Å.", "At a charge of +2, HSE06 leaves a force of 1.2 eV/Å, net of any in the perfect cell, on an atom, so that state might gain up to some tenths of an eV by relaxing. With self-interaction taken out, the study in r²SCAN traps a hole 1.24 eV from the valence-band top, at a charge of 0. Methods can differ by half an eV or more on such a carrier, even on one structure.", "The remaining notes are on the crystal's structure and ground state.", "The ground state's band edges weren't searched for again with spin–orbit coupling, so its gap with that may be too wide."]}, "run_times": {"this_property": ["Our DFT code, r²SCAN single point (9 atoms, 81 k-points): 8 s on 4 vCPUs (Intel Xeon).", "Our DFT code, HSE06 single point with band energies (9 atoms, 4×4×4 k-mesh, bands at 1 k-point): 1.9 min on 16 vCPUs (Intel Xeon).", "Our DFT code, r²SCAN single point with band energies (9 atoms, 150 k-points, bands at 4 k-points): 15 s on 4 vCPUs (Intel Xeon).", "Our DFT code, r²SCAN DFPT Γ-point phonons, permittivity and Born charges with their ground state (9 atoms, 81 k-points, 160-point k-mesh for the field's response in a reduced basis, 432-point k-mesh for the sum of the electric susceptibility): 3.6 min on 16 vCPUs (Intel Xeon).", "pydefect, finite-size charge corrections, 24 runs: 2 to 3 s each on 4 vCPUs, summing to 62 s.", "Its runs, timed or not, include those on the perfect crystal, and the semilocal search for the defect's structures."]}}